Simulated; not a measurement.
{"formula": "C12H10O2S2", "space_group": "P2_1/c", "property": "relaxed structure and formation energy", "method": {"name": "r²SCAN+rVV10", "program": "dft", "known_error": "On molecular and organic crystals with hydrogen in our tests, none with a Hubbard U, it put 14 formation energies 0.1 eV per atom below their measured enthalpies, and made volumes 5% too small, on average. Its competing phases and elements may have used any of our builds. Put on one zero, their energies agreed within 0.13 meV per atom in nine of ten, but about one magnetic run in fifty ended in another state."}, "notes": ["The hull is built from a list of measured and predicted phases of these elements, in the same method. Most of those were relaxed by a learned potential and then loosely by DFT, which in a few left the potential's cell as it was.", "The formation energy leaves out zero-point energy, which matters with so much hydrogen.", "The cohesive energy is relative to free atoms, and not to free molecules.", "An organic compound can lie far above the hull and still keep, since its bonds change only over high barriers.", "The groups are judged by their atoms' distances, and leave out bonds to metals.", "A label such as C1 counts that element's sites, in the structure's order.", "The formation energy is relative to graphite, H₂ molecules, O₂ molecules and orthorhombic S₈.", "Our list of phases has no other structure of this formula, so none was compared."], "caution": "Some of these results are doubtful; see the notes after them.", "values": {"formation_energy_eV_per_atom": -0.112, "energy_above_hull_meV_per_atom": 209, "cohesive_energy_eV_per_atom": 5.02, "band_gap_eV": 1.84, "gap_is_direct": false, "least_direct_gap_eV": 1.89, "density_g_per_cm3": 1.56, "volume_Å3_per_atom": 10.26, "magnetic_order": "none", "covalent_groups_of_non_metals_per_formula_unit": {"C12H10O2S2": 1}, "dimensions_of_bonding": 0, "is_polar": false, "nearest_neighbours_Å": {"C–H": 1.08, "C–O": 1.23, "C–C": 1.38, "C–S": 1.7}, "neighbours": {"C1": "1 O at 1.23 Å and 2 C at 1.44 and 1.54 Å", "C2": "2 C at 1.40 and 1.44 Å (124° apart) and 1 S at 1.73 Å", "C3": "1 H at 1.08 Å, 1 C at 1.38 Å and 1 S at 1.70 Å (C–C–S 113°)", "C4": "3 C (1 at 1.40, 1 at 1.41 and 1 at 1.49 Å)", "C5": "1 H at 1.08 Å and 2 C at 1.38 and 1.41 Å (C–C–C 113°)", "C6": "3 H at 1.09 Å and 1 C at 1.49 Å", "H1, H2, H3, H4 and H5": "1 C at 1.08 to 1.09 Å", "O": "1 C at 1.23 Å", "S": "2 C at 1.70 and 1.73 Å (92° apart)"}, "lowest_mixture_of_other_formulas": [{"formula": "C", "share_of_atoms": 0.404}, {"formula": "CH4", "space_group": "I-43m", "share_of_atoms": 0.288, "formation_energy_eV_per_atom": -0.258, "structure_is_from": "the Materials Project"}, {"formula": "H2O", "space_group": "R-3", "share_of_atoms": 0.231, "formation_energy_eV_per_atom": -1.067, "structure_is_from": "the Materials Project"}, {"formula": "S", "share_of_atoms": 0.077}], "energy_above_that_mixture_meV_per_atom": 209}, "structure": {"cell": {"a": 9.324, "b": 4.941, "c": 13.679, "beta": 122.14}, "sites": [["C", "4e", 0.0717, 0.0894, 0.006], ["C", "4e", 0.1532, 0.221, 0.6008], ["C", "4e", 0.2542, 0.5581, 0.2745], ["C", "4e", 0.2741, 0.0299, 0.6154], ["C", "4e", 0.3288, 0.6296, 0.2144], ["C", "4e", 0.3413, -0.004, 0.5386], ["H", "4e", 0.2386, 0.5322, 0.949], ["H", "4e", 0.2731, 0.6464, 0.3527], ["H", "4e", 0.4086, 0.1779, 0.5392], ["H", "4e", 0.4201, 0.7915, 0.2397], ["H", "4e", 0.4276, 0.6765, 0.0671], ["O", "4e", 0.1127, 0.0678, 0.9345], ["S", "4e", 0.1136, 0.1988, 0.7109]], "relaxed_in": "r²SCAN+rVV10", "before_relaxation": {"source": "a measured one from the Crystallography Open Database", "space_group": "P2_1/c", "cell": {"a": 9.605, "b": 5.09, "c": 13.955, "beta": 121.07}, "sites": [["C", "4e", 0.0714, 0.082, 0.0058], ["C", "4e", 0.1515, 0.2265, 0.5971], ["C", "4e", 0.2481, 0.5492, 0.2647], ["C", "4e", 0.273, 0.0519, 0.6123], ["C", "4e", 0.3251, 0.6061, 0.2075], ["C", "4e", 0.3438, 0.0273, 0.538], ["H", "4e", 0.2583, 0.5182, 0.9628], ["H", "4e", 0.2681, 0.633, 0.3295], ["H", "4e", 0.3904, 0.1922, 0.5355], ["H", "4e", 0.4054, 0.7355, 0.2309], ["H", "4e", 0.4249, 0.6066, 0.0657], ["O", "4e", 0.113, 0.0546, 0.9367], ["S", "4e", 0.108, 0.1944, 0.7032]]}}, "measured": ["Measured at 293 K: a = 9.605 Å, b = 5.090 Å, c = 13.955 Å and β = 121.07° (Cantalupo and Crundwell, Acta Crystallographica E, 2005; COD 2206802). The relaxed volume is 8.7% smaller. In the measured cell, the relaxed fractional coordinates put every atom but H within 0.17 Å of its measured place, and every H within 0.36 Å. A measured place of H is often rough, above all where it was found with X-rays, which hardly see H and put it too near the atom that it is bonded to."], "notes_on_the_results": {"notes": ["DFT reaches this structure both by itself and after a learned potential has taken the relaxation's first steps. No distortion of lower symmetry was looked for, except any that an order of spins or orbitals brings, so the crystal may be unstable against one.", "Its volume ends 9% smaller than in the measured structure from which it began. The calculation leaves out thermal and zero-point expansion.", "The strongest bonds, judged by their lengths, form separate C₁₂H₁₀O₂S₂ groups, and the shortest contact between those is H–H at 2.19 Å. Between atoms other than H it is O–S at 3.13 Å.", "No moments survive from a start with parallel spins.", "The band gap is indirect, from the zone-boundary point k = (0.5, 0.5, −0.5) to the zone-boundary point k = (0.5, 0, 0). The least direct gap lies at a point near k = (0.29, 0, 0.13). Here k is in the reciprocal axes of the conventional cell.", "In our tests on crystals of molecules, so narrow a gap in r²SCAN+rVV10 was typically 25 to 40% narrower than HSE06's, which may itself be too narrow."]}, "run_times": {"relaxation_and_ground_state": ["The learned potential PET-MAD, first guess at the structure, which DFT may not use (52 atoms): 15 s on 4 vCPUs (Intel Xeon).", "r²SCAN+rVV10 single point, 2 runs (52 atoms, 18 k-points, spin-polarised): 12 to 15 s each on 16 vCPUs (AMD EPYC).", "r²SCAN+rVV10 relaxation, 3 runs (52 atoms): from 15 s (84 k-points, 2 steps) to 35 s (18 k-points, 17 steps) on 16 vCPUs (AMD EPYC), summing to 69 s.", "r²SCAN+rVV10 single point with band energies, 3 runs (52 atoms, 24 k-points): from 8 s (bands at 10 k-points) to 14 s (bands at 62 k-points) on 16 vCPUs (AMD EPYC), summing to 33 s.", "Together these used 35 vCPU-minutes."]}}